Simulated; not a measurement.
{"formula": "MgV2O5", "space_group": "Cmcm", "property": "electric field gradients and quadrupole couplings", "method": {"name": "r²SCAN+U (U = 1 eV on V)", "program": "dft", "known_error": "In our tests on 74 crystals, none a known magnet or with a U, 83 quadrupole couplings lay typically 10% from the measured ones, but small ones can be far off, and in four salts with nearly degenerate d orbitals Fe's Mössbauer splittings were mostly 1.6 to 3 times too large."}, "notes": ["The gradients are for atoms at rest. Vzz is the tensor's principal value of largest size. A coupling is the size of eQVzz/h, for the isotope's tabulated quadrupole moment Q (Stone, IAEA, INDC(NDS)-0833, 2021). A site's number counts its element's sites in the structure's order.", "The gradients are those of the magnetic state, whose order, uneven filling of the orbitals or slight distortion can give a site a gradient or an asymmetry that the structure's symmetry forbids. Where it makes a site's atoms differ, the largest is given. An NQR line leaves out the hyperfine field of that order, which would split it.", "The remaining notes are on the crystal's structure and ground state.", "r²SCAN+U can choose the wrong magnetic order, or give one to a crystal that really has none.", "A U can give moments to a compound with one d electron that really has none, as it does the metal SrVO₃, and VO₂, whose ions really pair."], "caution": "Some of these results are doubtful; see the notes after them.", "structure": {"cell": {"a": 3.672, "b": 9.989, "c": 11.024}, "sites": [["Mg", "4c", 0, 0.1111, 0.25], ["V", "8f", 0, 0.1999, 0.5972], ["O", "4c", 0, 0.6981, 0.25], ["O", "8f", 0, 0.041, 0.6274], ["O", "8f", 0, 0.2361, 0.0779]], "relaxed_in": "r²SCAN+U (U = 1 eV on V)", "starting_structure": "a calculated one from the Materials Project"}, "values": {"sites": {"Mg": {"Vzz_1e21_V_per_m2": -0.78, "asymmetry": 0.82, "isotope": "25Mg", "quadrupole_coupling_size_MHz": 3.77, "highest_NQR_line_MHz": 1.03}, "V": {"Vzz_1e21_V_per_m2": 7.87, "asymmetry": 0.05, "Vzz_axis": "towards a neighbouring O", "isotope": "51V", "quadrupole_coupling_size_MHz": 9.9, "highest_NQR_line_MHz": 2.12}, "O1": {"Vzz_1e21_V_per_m2": -4.89, "asymmetry": 0.41, "isotope": "17O", "quadrupole_coupling_size_MHz": 3.03, "highest_NQR_line_MHz": 0.88}, "O2": {"Vzz_1e21_V_per_m2": -1.17, "asymmetry": 0.21, "isotope": "17O", "quadrupole_coupling_size_MHz": 0.726, "highest_NQR_line_MHz": 0.216}, "O3": {"Vzz_1e21_V_per_m2": -2.87, "asymmetry": 0.76, "isotope": "17O", "quadrupole_coupling_size_MHz": 1.78, "highest_NQR_line_MHz": 0.489}}}, "ground_state": {"method": "r²SCAN+U", "program": "dft", "energy_above_hull_meV_per_atom": 20, "magnetic_order": "antiferromagnetic"}, "notes_on_the_results": {"notes": ["By Löwdin's projections, V's d orbitals hold 3.26 electrons, and dxy + dx²−y² − (dxz + dyz)/2 − dz² is +0.39, with z along the axis of Vzz. These counts move charge from anions to cations, so they compare only between sites with like neighbours, and to about 0.03 electron. A positive imbalance makes Vzz more positive, but uneven p orbitals, which aren't counted, often outweigh it.", "Where the asymmetry is near 1, Vzz's sign and axis say little.", "The remaining notes are on the crystal's structure and ground state.", "The electrons with a U may settle in several states, and this is the lowest that a search found in this cell."]}, "run_times": {"this_property": ["r²SCAN+U single point with electric field gradients (32 atoms, 96 k-points, spin-polarised): 35 s on 16 vCPUs (Intel Xeon).", "r²SCAN+U single point (32 atoms, 96 k-points, spin-polarised): 30 s on 16 vCPUs (AMD EPYC).", "Together these used 17 vCPU-minutes."]}}